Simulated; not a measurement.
{"formula": "Cu2HgI5", "space_group": "P1", "property": "magnetic ground state among collinear orders", "method": {"name": "r²SCAN+U+rVV10 (U = 3 eV on Cu)", "program": "dft", "known_error": "It can choose the wrong order, or give one to a crystal that really has none, and on three antiferromagnets of divalent Cu in our tests, r²SCAN with a U made the strongest coupling 1.3 to 1.9 times the measured one. Its competing phases and elements may have used any of our builds. Put on one zero, their energies agreed within 0.13 meV per atom in nine of ten, but about one magnetic run in fifty ended in another state."}, "notes": ["The moments are spins alone, and a site's is that within a sphere whose radius is about 0.4 of its atom's shortest bond.", "A label such as Cu1 counts that element's sites, in the structure's order.", "The values with spin–orbit coupling rest on a further run, with no atom moved and the spins started along c. All the others leave it out."], "caution": "Some of these results are doubtful; see the notes after them.", "values": {"magnetic_order": "antiferromagnetic", "kind_of_order_is_decided_in_this_method": true, "net_moment_μB_per_formula_unit": 0.0, "site_moments_μB": {"Cu1": [0.05, -0.05], "Cu2": [0.21, -0.21], "I2": [0.08, -0.08], "I3": [0.06, -0.06], "I4": [0.05, -0.05], "I5": [0.05, -0.05]}, "with_spin_orbit": {"sizes_of_spin_moments_μB": {"Cu": {"from": 0.03, "to": 0.15}}}, "without_it_on_the_same_k_points": {"sizes_of_spin_moments_μB": {"Cu": {"from": 0.05, "to": 0.21}}}, "list_of_orders": [{"order": "the ground state's order (spins opposed in none of the Cu2–Cu2 pairs at 6.22 Å, all at 6.90 Å and all at 7.69 Å)", "energy_meV_per_magnetic_atom": -5.4}, {"order": "spins opposed in none of the Cu2–Cu2 pairs at 6.22 Å, all at 6.90 Å and none at 7.69 Å", "energy_meV_per_magnetic_atom": -3.5}, {"order": "parallel spins", "energy_meV_per_magnetic_atom": 0}, {"order": "spins opposed in all of the Cu2–Cu2 pairs at 6.22 Å, all at 6.90 Å and all at 7.69 Å", "energy_meV_per_magnetic_atom": 3.6}]}, "structure": {"cell": {"a": 6.9, "b": 6.225, "c": 7.874, "alpha": 115.12, "beta": 84.65, "gamma": 116.08}, "sites": [["Cu", "1a", 0, 0, 0], ["Cu", "1a", 0.3495, 0.7654, 0.8374], ["Hg", "1a", 0.3731, 0.8139, 0.2944], ["I", "1a", 0.0772, 0.9995, 0.3163], ["I", "1a", -0.0423, 0.5852, 0.708], ["I", "1a", 0.3142, 0.3772, 0.9248], ["I", "1a", 0.5722, 0.7726, 0.5508], ["I", "1a", 0.6834, 1.1386, 0.091]], "relaxed_in": "r²SCAN+U+rVV10 (U = 3 eV on Cu)", "starting_structure": "a calculated one from the Alexandria database"}, "ground_state": {"method": "r²SCAN+U+rVV10", "program": "dft", "energy_above_hull_meV_per_atom": 85}, "notes_on_the_results": {"notes": ["By their coarse meshes of k-points, the list's energies can be several meV off.", "The crystal's relaxation moved far from the starting structure.", "Spins are parallel out to 6.22 Å, and opposed in all of the Cu2–Cu2 pairs at 6.90 Å and in all at 6.97 Å. The spins form alternating (1 0 −1) layers, 4.9 Å apart.", "This is the lowest state found from ten collinear starts. The list's distances and energies, per magnetic atom, are from rougher runs with fewer k-points, on the structure relaxed from parallel spins. With the full k-points, and relaxed only where that promised a gain, this state lies 5.2 meV per magnetic atom below parallel spins. Relaxing this order promised next to no gain, so its structure is the one to which the parallel start relaxed. The list leaves out further states, from +3.9 up. The atoms that count as magnetic here are half of the Cu.", "The crystal comes out as a metal with its U, which suits insulators: a U favours moments, and an order of charges or orbitals that would open a gap can be missed.", "Spin–orbit coupling takes the ground state's density of states at the Fermi level from 0.26 to 0.48 per eV per atom."]}}